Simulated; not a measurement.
{"formula": "Ce3Pb5Sn2", "space_group": "Cmmm", "property": "electric field gradients and quadrupole couplings", "method": {"name": "r²SCAN", "program": "dft", "known_error": "In our tests on 74 crystals, none a known magnet or with a U, 83 quadrupole couplings lay typically 10% from the measured ones, but small ones can be far off, and in four salts with nearly degenerate d orbitals Fe's Mössbauer splittings were mostly 1.6 to 3 times too large."}, "notes": ["The gradients are for atoms at rest. Vzz is the tensor's principal value of largest size. A site's number counts its element's sites in the structure's order.", "Spin–orbit coupling is left out, which can move the gradients at and beside Ce, Pb and Sn. In our tests it moved some heavy elements' by next to nothing, and Bi's in Bi₂Se₃ by over half.", "We haven't compared a gradient at Pb1, Pb2 and Pb3 with measurement, so the known error doesn't cover it.", "The gradients are those of the magnetic state, whose order, uneven filling of the orbitals or slight distortion can give a site a gradient or an asymmetry that the structure's symmetry forbids. Where it makes a site's atoms differ, the largest is given.", "The remaining notes are on the crystal's structure and ground state.", "r²SCAN leaves the 4f electron of trivalent Ce at the Fermi level, which can make an insulator a metal. A partly filled 4f shell has several states in r²SCAN, and a calculation can end in one that is up to 0.1 eV per atom above the lowest.", "r²SCAN can give a metal moments that are too large, or that the real one lacks, and can choose the wrong order."], "caution": "Some of these results are doubtful; see the notes after them.", "structure": {"cell": {"a": 4.616, "b": 26.542, "c": 4.801}, "sites": [["Ce", "2a", 0, 0, 0], ["Ce", "4i", 0, 0.1881, 0], ["Pb", "2c", 0.5, 0, 0.5], ["Pb", "4i", 0, 0.4046, 0], ["Pb", "4j", 0, 0.0979, 0.5], ["Sn", "4j", 0, 0.2875, 0.5]], "relaxed_in": "r²SCAN", "starting_structure": "a calculated one from the Open Quantum Materials Database"}, "values": {"sites": {"Ce1": {"Vzz_1e21_V_per_m2": null}, "Ce2": {"Vzz_1e21_V_per_m2": null}, "Pb1": {"Vzz_1e21_V_per_m2": 45.0, "asymmetry": 0.12, "Vzz_axis": "along b"}, "Pb2": {"Vzz_1e21_V_per_m2": 43.5, "asymmetry": 0.56, "Vzz_axis": "along c"}, "Pb3": {"Vzz_1e21_V_per_m2": 37.9, "asymmetry": 0.3, "Vzz_axis": "along a"}, "Sn": {"Vzz_1e21_V_per_m2": -19.7, "asymmetry": 0.69}}}, "ground_state": {"method": "r²SCAN", "program": "dft", "energy_above_hull_meV_per_atom": 0, "magnetic_order": "ferrimagnetic", "kind_of_order_is_decided_in_this_method": false}, "notes_on_the_results": {"notes": ["In 10²¹ V/m², Vzz comes out as +2.7 (asymmetry 0.91) at Ce1 and +2.5 (asymmetry 0.96) at Ce2. That isn't given as a value, since the f shell may be partly filled, and this calculation can't be relied on for which of its orbitals are filled.", "By Löwdin's projections, Pb1's p orbital along the axis of Vzz holds 0.66 electrons, and the two across it 0.87 each on average; Pb2's p orbital along the axis of Vzz holds 0.69 electrons, and the two across it 0.89 each on average; Pb3's p orbital along the axis of Vzz holds 0.70 electrons, and the two across it 0.88 each on average. These counts move charge from anions to cations, so they compare only between sites with like neighbours, and to about 0.03 electron. In our tests such counts followed large changes of a gradient, but not always those of about 10%.", "At Sn, a coarser mesh of k-points may change the gradient by up to a quarter, or by 0.04 × 10²¹ V/m² where it is small.", "Where the asymmetry is near 1, Vzz's sign and axis say little.", "The remaining notes are on the crystal's structure and ground state.", "The magnetic order is undecided, since the lowest states are too close to rank with confidence."]}, "run_times": {"this_property": ["r²SCAN single point with electric field gradients, 2 runs (10 atoms, spin-polarised): 4.3 min (630 k-points) and 9.4 min (1,440 k-points) on 16 vCPUs (Intel Xeon).", "r²SCAN single point (10 atoms, 450 k-points, spin-polarised): 2.8 min on 16 vCPUs (Intel Xeon).", "Together these used 4.4 vCPU-hours."]}}